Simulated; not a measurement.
{"property": "capture of carriers at a defect's level", "host": "orthorhombic Si₂N₂O", "formula": "Si2N2O", "space_group": "Cmc2_1", "defect": "Cr on a site of Si", "symbol": "Cr_Si", "level": "(-3/-4)", "series": ["Capture at the levels of Cr_Si in orthorhombic Si₂N₂O", "Capture at the (-3/-4) level of Cr_Si in orthorhombic Si₂N₂O, alone and with a neighbouring defect", "Capture at the (-3/-4) level of defects on a site of Si in orthorhombic Si₂N₂O", "Capture at the (-3/-4) level of Cr on a cation's site, in several hosts"], "method": "Every value is calculated by DFT, and not measured, in our plane-wave PAW DFT code. Each is under its method's name: the screened hybrid HSE06; DD-r²SCAN, which is r²SCAN with a share of 1/ε∞ = 0.311 of unscreened exact exchange; the middle-range hybrid HISS; or plain r²SCAN, whose gap is too narrow. The cell has 160 sites, on r²SCAN's lattice, with one mean-value k-point and smooth cutoffs centred on 510 eV (HSE06 and HISS) and 540 eV (DD-r²SCAN and r²SCAN). Each charge's start came from a search of many sites, shapes and spins in r²SCAN and HSE06. HSE06 relaxed those starts. To find two states that a downhill path joins, one charge's structure is then given the other charge and relaxed. Each method relaxed both states at those spins, and followed each along the line through the minima, with closed shells kept unpolarised. Lower electronic states were searched for at both minima's structures, and not at the other points. The points take a looser SCF tolerance than the default, which moved a test's energy by under 0.2 meV. Where the carrier leaves its orbital on the defect, the difference of the two curves is extended as a straight line. Levels have Kumagai and Oba's correction (Phys. Rev. B 89, 195205), and count from that method's own band edges. The ions beyond the cell are added, as a second vibration that a point charge displaces, to the relaxation energies, Huang–Rhys factors, light, barriers and cross-sections. Cross-sections follow Alkauskas, Yan and Van de Walle (Phys. Rev. B 90, 075202), on each method's anharmonic curves. All take HSE06's electron–phonon coupling with the bands within 26 meV of the edge, uncorrected for the cell's charge, and a point charge's Sommerfeld factor at HSE06's harmonic mean mass. That analysis is by our own code. There is no spin–orbit coupling, dispersion term, vibrational entropy or narrowing of the gap by vibrations.", "lab_check": {"result": "This kind missed most of the marks that were set before it was compared with measurements. Only its levels passed. The figures are HSE06's, mostly for Si, Ge and GaN, and no gate oxide or silicon nitride was checked.", "levels": "Passed in HSE06 and DD-r²SCAN, and missed in the other two. 55 of 57 were found, and missed by 0.13 eV on average (10% of the gap), and by up to 0.67. DD-r²SCAN's missed by 0.13, HISS's by 0.18 and r²SCAN's by 0.28. Differences within a host missed by 0.14 eV, which is 90% of their mean size, though those over 0.2 eV had the right sign in 93% of pairs. The only three in oxides (Ga₂O₃ and ZnO) were all about 0.4 eV too shallow (34 to 71% of their depth). HSE06's gaps of GaN and AlN are 8% too narrow, and the other hybrids' 5 to 16% too wide. Oxides' gaps may be further off.", "relaxation_energies": "Missed. 20 were too large by 0.17 eV on average (53% of the measured mean), as an offset and not a factor, and the other hybrids' were larger still. In GaN about 0.07 eV of that comes from how the measured ones are defined. Changes within a host were good to 28%, and those over 0.1 eV had the right sign in 96% of pairs. Ten phonon energies were 37% too low, largely as they leave out the ions beyond the cell.", "light": "Missed. All 16 energies were too low, by 0.45 eV on average (17%; DD-r²SCAN's missed by 12% and HISS's by 11%) and by up to 1.3 in ZnO, though changes over 0.2 eV within a host all had the right sign. Ten widths in GaN were within 11% on average, but their order was unreliable.", "cross_sections": "Missed badly. 30 of 44 got a value. The 16 that release under three times their relaxation energy were off by a median factor of 10, and by up to 10⁵. The other 14 were off by a median factor of about 6,000, and by up to 10¹⁰ or more, nearly all too low, as were all 7 at attractive centres.", "barriers": "Missed. The cross-sections' own had a value for only 11, which missed by 0.02 eV on average, or as much as their size. Of the 16 classical barriers on the curves, 8 were under 0.1 eV, and the rest were 0.12 to 2.3 eV. So a high barrier or a small cross-section here doesn't show that the real capture is slow."}, "known_error": "A random sample, of 69 levels of 25 defects, was repeated in HSE06 in a cell about twice as large, at one k-point. In gaps over 2 eV the levels moved by 0.3% of the gap on average, the relaxation energies by 1.5% of their mean and the barriers by 5% of theirs. In narrower gaps those were 1.3%, 7% and 27%, the last mostly in a few cases. Cross-sections typically moved under twofold, but at worst by over 10⁵ (in Ge). By the later, fuller set of those repeats, about one in nine distances between the minima, and one in seven Huang–Rhys factors, moved by 10% or more. Searching 26 crossings in all coordinates changed their barriers by about 20% of their mean, and lowered 5 by over 0.1 eV. In a small cell, VASP's HSE06 repeated 172 sums of the two relaxation energies to 0.3% of their mean in the wider gaps, and to 0.5% in the narrower. In one more it ended in another electronic state, and was 55% higher. A barrier that rests on an extended curve is rough. Searching 47 defects again, with three times the random moves, found a state that was over 0.1 eV lower at 5 of their 154 stable charges (3%), all in oxides.", "definitions": "Q is the mass-weighted distance along the straight line from the higher charge's minimum (x = 0) to the lower's (x = 1). A charge's relaxation energy is its energy at the other's structure above its own minimum. Its phonon energy is from the cell's curvature along Q about that minimum, and its Huang–Rhys factor counts the phonons in its relaxation. A barrier on the curves is the least classical energy at which the two states meet, with the carrier at its band's edge. Tunnelling or a crossing off the line can make a real activation energy far lower, and a repulsive centre's field adds to it. Marcus's is (released − λ)²/4λ, for the mean relaxation energy λ, where the two are within twofold. A capture is inverted if it releases more than the final charge's relaxation energy. Light's energies are vertical ones, between the level and that band's edge. They're given where they lie in the gap and both charges keep the carrier on the defect, and don't show that it glows. A width is at half height, for a Gaussian. It takes one vibration along the line for all those in the cell, and so is narrower than they would give wherever soft and stiff ones both take part. A cross-section is for direct capture by many phonons alone, into one final structure, and is the coefficient over √(3kT/m), with the density-of-states mass. It leaves out capture through excited or hydrogen-like states, other vibrations, Auger capture and light, so a real one can be far larger. The carrier is taken to be in its band, though many oxides trap holes by themselves. A host's atom between the sites, with an empty site beside it, has sometimes just swung aside by about 1 Å, with its bonds whole. A small v is a vacancy.", "notes_with_values_in_HSE06_unless_they_name_another_method": ["Some of these results are doubtful; see the notes after them."], "band_gap_eV": {"HSE06": 6.6, "DD-r²SCAN": 8.05, "HISS": 7.43, "r²SCAN": 5.63}, "level_above_valence_band_eV": {"HSE06": 6.17, "DD-r²SCAN": 6.95, "HISS": 6.6, "r²SCAN": 5.64}, "distance_between_the_minima_u½Å": {"HSE06": 1.63, "DD-r²SCAN": 1.56, "HISS": 1.58, "r²SCAN": 1.7}, "longest_move_of_an_atom_Å": {"HSE06": 0.14, "DD-r²SCAN": 0.13, "HISS": 0.13, "r²SCAN": 0.13}, "part_of_each_relaxation_energy_from_ions_beyond_the_cell_eV": 0.24, "states": [{"charge": -3, "net_spin_μB": 3, "structure_in_HSE06": "One O lies between the sites, with 3 Si at 1.84 to 2.35 Å, 1 Cr at 2.00 Å and 1 O at 2.30 Å. One Cr lies 0.54 Å from a 4-fold site of Si, with 3 N at 1.95 to 2.07 Å, 1 O at 2.00 Å and 1 Si at 2.42 Å. A 2-fold site of O is empty, 1.70 Å from the O and 1.11 Å from the Cr. Those two atoms are 2.00 Å apart.", "relaxation_energy_eV": {"HSE06": 0.82, "DD-r²SCAN": 0.87, "HISS": 0.88, "r²SCAN": 0.79}, "phonon_energy_meV": {"HSE06": 43, "DD-r²SCAN": 47, "HISS": 47, "r²SCAN": 40}, "Huang_Rhys_factor": {"HSE06": 15.0, "DD-r²SCAN": 15.0, "HISS": 15.0, "r²SCAN": 16.0}}, {"charge": -4, "net_spin_μB": 4, "structure_in_HSE06": "One O lies between the sites, with 2 Si at 1.77 to 1.82 Å, 1 Cr at 2.02 Å and 1 O at 2.27 Å. One Cr lies 0.61 Å from a 4-fold site of Si, with 1 O at 2.02 Å, 3 N at 2.07 to 2.16 Å and 1 Si at 2.36 Å. A 2-fold site of O is empty, 1.76 Å from the O and 1.03 Å from the Cr. Those two atoms are 2.02 Å apart. Of the host's other atoms, these have drawn together: Si–Si from 3.14 to 2.62 Å.", "relaxation_energy_eV": {"HSE06": 0.8, "DD-r²SCAN": 0.84, "HISS": 0.85, "r²SCAN": 0.78}, "phonon_energy_meV": {"HSE06": 42, "DD-r²SCAN": 45, "HISS": 45, "r²SCAN": 39}, "Huang_Rhys_factor": {"HSE06": 15.0, "DD-r²SCAN": 15.0, "HISS": 15.0, "r²SCAN": 15.0}}], "electron_capture": {"reaction": "Cr_Si(-3) + e⁻ → Cr_Si(-4)", "centre": "repulsive", "energy_released_eV": {"HSE06": 0.43, "DD-r²SCAN": 1.1, "HISS": 0.83, "r²SCAN": -0.02}, "barrier_on_the_curves_eV": {"HSE06": 0.04, "DD-r²SCAN": 0.02, "HISS": 0.0}, "Marcus's_barrier_eV": {"HSE06": 0.05, "DD-r²SCAN": 0.02, "HISS": 0.0, "r²SCAN": 0.2}, "emitted_light_eV": {"DD-r²SCAN": 0.26}, "absorbed_light_that_frees_the_carrier_eV": {"HSE06": 1.25, "DD-r²SCAN": 1.97, "HISS": 1.7, "r²SCAN": 0.77}, "doubts_on_the_cross_section": "A point charge overstates the repulsion of so heavy or weakly screened a carrier.", "direct_multiphonon_cross_section_at_300_K_cm²": {"HSE06": 4.8e-24, "DD-r²SCAN": 1.2e-23, "HISS": 1.8e-23, "r²SCAN": "under 1e-24"}, "its_range_among_the_hybrids_in_decades": 0.6, "in_HSE06": {"coupling_eV_per_u½Å": 0.036, "coupling_taken_at": "Cr_Si(-4)", "Sommerfeld_factor_at_300_K": 3.6e-09, "coefficient_at_300_K_cm³_per_s": 8.3e-17, "cross_section_cm²": {"150 K": "under 1e-24", "450 K": 7.7e-23}, "its_activation_energy_near_300_K_eV": 0.19}}, "hole_capture": {"reaction": "Cr_Si(-4) + h⁺ → Cr_Si(-3)", "centre": "attractive", "energy_released_eV": {"HSE06": 6.17, "DD-r²SCAN": 6.95, "HISS": 6.6, "r²SCAN": 5.64}, "barrier_rests_on_an_extended_curve_in": "HSE06, DD-r²SCAN and HISS", "barrier_on_the_curves_eV": {"HSE06": "over 2.5", "DD-r²SCAN": "over 2.5", "HISS": "over 2.5", "r²SCAN": "over 2.5"}, "Marcus's_barrier_eV": {"HSE06": "over 2.5", "DD-r²SCAN": "over 2.5", "HISS": "over 2.5", "r²SCAN": "over 2.5"}, "emitted_light_eV": {"HSE06": 5.34, "DD-r²SCAN": 6.08, "HISS": 5.73, "r²SCAN": 4.86}, "its_width_at_0_K_eV": {"HSE06": 0.56, "DD-r²SCAN": 0.58, "HISS": 0.58, "r²SCAN": 0.54}, "absorbed_light_that_frees_the_carrier_eV": {"DD-r²SCAN": 7.79}, "doubts_on_the_cross_section": "In HSE06 the capture releases over three times its relaxation energy, where one vibration gives far too little, and other routes usually take over. An attractive centre often captures much faster through its hydrogen-like states.", "direct_multiphonon_cross_section_at_300_K_cm²": {"HSE06": "under 1e-24", "DD-r²SCAN": "under 1e-24", "HISS": "under 1e-24", "r²SCAN": "under 1e-24"}, "in_HSE06": {"coupling_eV_per_u½Å": 0.043, "coupling_taken_at": "Cr_Si(-3)", "Sommerfeld_factor_at_300_K": 160.0}}, "agreement_between_methods": {"the_level_lies": {"in the gap's upper half": "HSE06, DD-r²SCAN and HISS", "outside the gap": "r²SCAN"}, "the_lower_barrier_on_the_curves_is": {"the electron's": "HSE06, DD-r²SCAN, HISS and r²SCAN"}, "the_electron's_capture_is": {"not inverted": "HSE06, HISS and r²SCAN", "inverted": "DD-r²SCAN"}, "the_hole's_capture_is": {"inverted": "HSE06, DD-r²SCAN, HISS and r²SCAN"}, "range_of_λ_among_the_hybrids_as_percent_of_its_mean": 6}, "atoms_in_HSE06": {"orbital_that_takes_the_carrier": "By Löwdin's projections at x = 0.5 and one k-point, which can make like atoms differ, it has 64% on Cr1 (mostly d), 13% on Si1 (mostly p) and 10% on N1 (mostly p), and 0% on the half of the atoms that is furthest from the defect.", "bonds_and_near_distances_that_change_most_Å_from_-3_to_-4": ["N1–Cr1 1.946 → 2.072", "N3–Cr1 2.066 → 2.164", "Si2–O1 1.843 → 1.767", "Si1–Cr1 2.419 → 2.361", "Si2–N5 1.932 → 1.987", "N2–Cr1 2.029 → 2.080"], "columns": "atom | place at x = 0, in Å from the defect's middle | move to x = 1, in Å | moments at x = 0 and 1, in μB | Bader charges likewise", "nearest_atoms": ["Cr1 | -0.69 0.02 -0.60 | 0.07 0.04 -0.02 | 2.85 3.51 | 1.49 1.23", "O1 | 0.33 -0.36 1.07 | -0.02 -0.03 0.05 | 0.03 0.04 | -1.55 -1.60", "Si1 | 1.73 -0.04 -0.78 | 0.02 0.09 -0.04 | -0.05 0.08 | 2.08 1.83", "Si2 | 1.66 -1.50 1.64 | -0.05 0.03 -0.03 | 0.00 0.01 | 3.23 3.22", "Si3 | -0.99 -1.54 1.66 | -0.02 0.00 -0.01 | 0.02 0.02 | 3.23 3.23", "N1 | -1.47 -1.65 0.03 | -0.11 0.01 0.04 | 0.02 0.05 | -2.18 -2.29", "N2 | -1.45 -0.10 -2.48 | 0.01 0.00 -0.04 | 0.03 0.04 | -2.26 -2.30", "N3 | -2.13 1.31 0.11 | -0.09 0.00 0.00 | 0.04 0.05 | -2.28 -2.32", "N4 | 2.75 1.22 0.03 | 0.14 0.00 0.00 | -0.02 0.00 | -2.38 -2.39", "N5 | 2.84 -2.82 2.41 | 0.00 0.00 0.00 | 0.00 0.00 | -2.35 -2.35"]}, "curves_in_HSE06": {"columns": "x | Q in u½Å | the cell's energy in eV above its own minimum, of Cr_Si(-3) | of Cr_Si(-4). Brackets mark a point that the curve leaves out, as one charge's electrons are changing their state there or before it, and a dash one that wasn't obtained.", "points": ["-2.07 | -3.38 | 2.597 | (4.939)", "-1.52 | -2.48 | 1.400 | 3.522", "-1.00 | -1.63 | 0.602 | 2.236", "-0.49 | -0.79 | 0.142 | 1.241", "0.00 | 0.00 | 0.000 | 0.560", "0.25 | 0.41 | 0.037 | 0.314", "0.50 | 0.82 | 0.147 | 0.139", "0.75 | 1.22 | 0.329 | 0.035", "1.00 | 1.63 | 0.581 | 0.000", "1.50 | 2.45 | 1.288 | 0.138", "2.05 | 3.34 | 2.347 | 0.596", "2.61 | 4.26 | 3.733 | 1.395", "3.21 | 5.23 | (5.493) | 2.595"]}, "host_crystal": {"primitive_cell_Å": ["0.0000 0.0000 4.8559", "4.4423 2.7505 0.0000", "-4.4423 2.7505 0.0000"], "supercell_matrix": [[-2, 2, 1], [-2, -2, -1], [0, -2, 1]], "nearest_image_Å": 13.5, "means_over_directions_in_r²SCAN": {"optical_permittivity": 3.21, "static_permittivity": 5.98, "mean_longitudinal_optical_phonon_meV": 130}, "masses_of_one_band_and_valley_in_HSE06": {"electron": {"density_of_states": 0.46, "harmonic_mean": 0.46}, "hole": {"density_of_states": 2.3, "harmonic_mean": 2.3}}}, "notes_on_the_results": {"notes_with_values_in_HSE06_unless_they_name_another_method": ["Cr_Si(-3) is never the lowest charge (a negative U), by at least 0.29 eV: -2 and -4 are equal at 6.46 eV from the valence band's edge.", "The search for starts, in HSE06 or r²SCAN, met a state a little under its own lowest Cr_Si(-3), at this charge or another, in which the host had rearranged further or another defect had formed. That state wasn't taken as a start.", "In the search for starts Cr_Si(-3) had another spin within 0.1 eV, so its spin is undecided.", "In HSE06, DD-r²SCAN, HISS and r²SCAN the charge correction of Cr_Si(-4) is large or fits poorly, so the level is less sure.", "In r²SCAN the level lies outside the gap, so one of the two charges would give up its carrier to a band."]}, "run_times": ["HSE06 relaxation and search for lower electronic states in our DFT code, 3 runs (160 atoms): 28 to 37 s each on one H100.", "HSE06 in our DFT code: both charges' relaxations, the points of both curves, and the searches for lower electronic states (160 atoms): 220 s on one H100.", "HSE06 relaxation of the perfect supercell, and band edges in the primitive cell, in our DFT code (160 atoms): 15 s on one H200.", "HSE06 electron–phonon couplings with the band edges in our DFT code (160 atoms): 161 s on one H100.", "DD-r²SCAN in our DFT code: both charges' relaxations, the points of both curves, and the searches for lower electronic states (160 atoms): 335 s on one H100.", "DD-r²SCAN relaxation of the perfect supercell, and band edges in the primitive cell, in our DFT code (160 atoms): 26 s on one H200.", "HISS in our DFT code: both charges' relaxations, the points of both curves, and the searches for lower electronic states (160 atoms): 303 s on one H100.", "HISS relaxation of the perfect supercell, and band edges in the primitive cell, in our DFT code (160 atoms): 36 s on one H200.", "r²SCAN in our DFT code: both charges' relaxations, the points of both curves, and the searches for lower electronic states (160 atoms): 990 s on 32 vCPUs (Intel Xeon).", "r²SCAN relaxation of the perfect supercell, and band edges in the primitive cell, in our DFT code (160 atoms): 18 s on 32 vCPUs (AMD EPYC)."]}